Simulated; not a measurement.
{"formula": "Li2Mg3NpS6", "space_group": "C2/m", "property": "orbital make-up of the electronic states", "method": {"name": "r²SCAN, with Löwdin's projections of the states", "program": "our DFT code", "known_error": "In our tests on 61 crystals, our DFT code and VASP agreed within 0.05 eV on a centre and 1 point on a share nine times in ten, but another choice of orbitals often changes a share by 10 to 60% of itself, and typically moves a centre by 0.1 eV, or by 0.3 for an early metal's d and 0.7 for a metal's p."}, "notes": ["Our DFT code projects the states on free atoms' orbitals, made orthogonal by Löwdin's method, and our own script averages over energy, so counts and shares are approximate.", "A shell's centre is the mean energy of the middle 80% of its filled states, over all its element's atoms, and its marks are the means around their 10% and 90% points. Its count includes its share of the bonds, so a formally empty shell has one too.", "Energies are from the valence-band top, and states are counted down to −12 eV, or −17 for Np 6d and S 3p. A shell may have gaps between its marks, so its centre is a mean and needn't be a level. Weight in a distant band can pull a mark far out, and the centre too.", "In reality the 5f states of Np are much changed by spin–orbit coupling and by correlation, which are left out, so their figures are only a rough guide.", "The shares of the highest filled and the lowest empty state are means over any states that are degenerate with them. Those within 0.3 eV can differ, since a flatter band nearby can outweigh that state.", "The rest of the states lies in shells that aren't named, such as most elements' outer s, or in no orbital, as between the atoms. Most metals' empty p shells aren't projected on, so their neighbours' counts and shares take in part of that weight.", "The d shell of Np is wide enough to take in part of the neighbours' states, so its weight in the filled states can be too high.", "The remaining notes are on the crystal's structure and ground state.", "A partly filled 5f shell has several states in r²SCAN, and a calculation can end in one that is up to 0.1 eV per atom above the lowest, with another gap and another ranking of the magnetic orders.", "The ground state's moments on neptunium are the spins alone, without the orbital moments that spin–orbit coupling brings. The real moments on neptunium, and their order, may be quite different, or they may vanish.", "r²SCAN puts the filled 5f levels of neptunium too high and the empty ones too low, so the real gap may be much wider than r²SCAN's.", "With spin–orbit coupling a gap in r²SCAN is usually too narrow, so it needn't be nearer the real one than the gap without.", "r²SCAN can choose the wrong magnetic order, or give one to a crystal that really has none."], "structure": {"cell": {"a": 6.48, "b": 11.216, "c": 6.511, "beta": 109.46}, "sites": [["Li", "4g", 0, 0.166, 0], ["Mg", "2c", 0, 0, 0.5], ["Mg", "4h", 0, 0.3339, 0.5], ["Np", "2b", 0, 0.5, 0], ["S", "4i", 0.2525, 0, 0.2564], ["S", "8j", 0.2472, 0.1664, 0.7384]], "relaxed_in": "r²SCAN", "starting_structure": "a calculated one from the Alexandria database"}, "values": {"filled_shells": {"Np 6d": {"electrons_per_atom": 2.4, "centre_eV": null, "lower_mark_eV": null, "upper_mark_eV": -1.6}, "Np 5f": {"electrons_per_atom": 4.0, "centre_eV": -0.63, "lower_mark_eV": -2.0, "upper_mark_eV": -0.1}, "S 3p": {"electrons_per_atom": 5.1, "centre_eV": -2.13, "lower_mark_eV": -3.8, "upper_mark_eV": -0.8}}, "shares_within_0.3_eV_of_the_valence_band_top_percent": {"Np 5f": 74, "S 3p": 24, "the rest": 2}, "shares_within_0.3_eV_of_the_conduction_band_bottom_percent": {"Np 5f": 80, "S 3p": 15, "the rest": 5}, "shares_of_the_highest_filled_state_percent": {"Np 5f": 67, "S 3p": 32, "the rest": 1}, "shares_of_the_lowest_empty_state_percent": {"Np 5f": 85, "S 3p": 10, "the rest": 5}}, "ground_state": {"method": "r²SCAN", "program": "our DFT code", "energy_above_hull_meV_per_atom": 0, "magnetic_order": "antiferromagnetic"}, "notes_on_the_results": {"notes": ["Part of Np 6d lies far down, among the s bands, which pull its lower mark down to −12.0 eV, and can pull its centre too, which comes out at −4.61 eV, so neither is given as a value."]}, "run_times": {"this_property": ["Our DFT code, r²SCAN single point with density of states (24 atoms, 48 k-points, 486-point k-mesh for the density of states, spin-polarised): 9.5 min on 16 vCPUs (Intel Xeon)."]}}